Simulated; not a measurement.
{"formula": "Ce2O2Te", "space_group": "I4/mmm", "property": "dielectric response", "method": {"name": "r²SCAN+U (U = 1 eV on Ce) finite displacements for the vibrations and the Born charges, by forces and Berry phases, and HSE06 perturbation theory for the electronic permittivity, at 0 K, in its magnetic order and averaged over that order's domains", "program": "dft", "known_error": "In our tests of this method on magnetic insulators in which HSE06 gave a value, most of them with a U, the electronic permittivity was typically 5% from the measured one (12 crystals, whose mean errors reached 10%), and the static one typically 7% (15, many measured at room temperature, whose mean errors reached 21%)."}, "notes": ["The indices and the reflectance, at normal incidence, hold well below the gap and above the vibrations, and the polarisability is by Clausius and Mossotti's relation. A single permittivity is a mean over directions, and the single index and the reflectance follow from the mean electronic permittivity. The principal indices are listed lowest first, and the birefringence is their spread.", "Tensors have x along a and y in the plane of a and b, and a Born tensor is that of the atom at its site's listed position, with a row for each direction of the field.", "The listed frequencies are harmonic, at Γ and transverse, with each degenerate set given once. Stability away from Γ wasn't calculated.", "The values leave out spin–orbit coupling.", "The remaining notes are on the crystal's structure and ground state.", "r²SCAN leaves the 4f electron of trivalent Ce at the Fermi level, which can make an insulator a metal. A partly filled 4f shell has several states in r²SCAN, and a calculation can end in one that is up to 0.1 eV per atom above the lowest.", "Beside the open 4f shell of trivalent Ce, Eu or Yb, the gap in r²SCAN usually opens at the 4f levels, and was 4 to 8 times too narrow in our tests on five oxides.", "r²SCAN can choose the wrong magnetic order, or give one to a crystal that really has none."], "caution": "Some of these results are doubtful; see the notes after them.", "structure": {"cell": {"a": 4.079, "c": 12.968}, "sites": [["Ce", "4e", 0, 0, 0.3414], ["O", "4d", 0, 0.5, 0.25], ["Te", "2a", 0, 0, 0]], "relaxed_in": "r²SCAN", "starting_structure": "a measured one from the Crystallography Open Database"}, "values": {"static_permittivity": 30.6, "electronic_permittivity": 6.28, "ionic_permittivity": 24.3, "refractive_index": 2.51, "principal_refractive_indices": [2.349, 2.581, 2.581], "birefringence": 0.233, "reflectance_below_the_gap": 0.185, "electronic_polarisability_Å3_per_formula_unit": 16.6, "static_permittivity_tensor": [[37.6, 0, 0], [0, 37.6, 0], [0, 0, 16.4]], "electronic_permittivity_tensor": [[6.66, 0, 0], [0, 6.66, 0], [0, 0, 5.52]], "born_charges_e": [{"site": "Ce", "mean": 4.68, "tensor": [[4.94, 0, 0], [0, 4.94, 0], [0, 0, 4.16]]}, {"site": "O", "mean": -3.38, "tensor": [[-3.5, 0, 0], [0, -3.5, 0], [0, 0, -3.13]]}, {"site": "Te", "mean": -2.61, "tensor": [[-2.89, 0, 0], [0, -2.89, 0], [0, 0, -2.04]]}], "infrared_active_frequencies_cm-1": [68, 96, 259, 404], "permittivity_that_each_adds": [12.8, 2.38, 7.84, 1.26], "other_optical_frequencies_cm-1": [110, 194, 302, 423], "highest_polar_longitudinal_frequency_cm-1": 530}, "ground_state": {"method": "r²SCAN", "program": "dft", "energy_above_hull_meV_per_atom": 0, "magnetic_order": "ferromagnetic", "kind_of_order_is_decided_in_this_method": false}, "notes_on_the_results": {"notes": ["In r²SCAN the gap is under 0.3 eV, so the crystal was relaxed again in r²SCAN+U, with a U of 1 eV on Ce. These results are for that crystal, and the structure that is given is the one from which it began. The new cell is 0.8% larger, and its gap on the k-mesh is 1.10 eV.", "Perturbation theory here doesn't take r²SCAN with spin, so the electronic permittivity is HSE06's, on the same structure. The field's k-mesh was a little too coarse. So HSE06's response is corrected by half of the change that PBEsol+U shows from that mesh to a converged one, since HSE06's electronic permittivity changed by about that share in our tests. Uncorrected, the mean electronic permittivity is 6.16.", "Of the 24.3 that the ions add to the mean permittivity, 12.8 comes from the vibration at 68 cm⁻¹ (kinetic energy 70% Te and 29% Ce), 7.84 from that at 259 cm⁻¹ (92% O) and 2.38 from that at 96 cm⁻¹ (70% Te and 30% Ce). The polar vibrations' mean frequency, weighted by what each adds and taken over inverse squares, is 88 cm⁻¹.", "The lowest optical vibration's kinetic energy is 70% Te and 29% Ce, and the highest one's 100% O.", "Where the gap without exact exchange is narrow or closed, as it is here, HSE06's electronic permittivity can be far off.", "The structure's symmetry forbids piezoelectricity.", "For comparison, the crystal was relaxed again and calculated wholly in PBEsol, with a U of 4 eV on Ce. Against the new cell's, its volume there is 2.5% smaller. Its gap on the k-mesh is then 1.66 eV. That gives a mean electronic permittivity of 7.30 and a static one of 25.9, with the lowest vibration at 73 cm⁻¹. That relaxation, and any run in PBEsol with phonons or Berry phases, count in this record's times, but not in its values.", "The remaining notes are on the crystal's structure and ground state.", "A distortion to a lower symmetry strains the crystal by up to 0.6% and shifts atoms by up to 0.03 Å, which is averaged out in the structure that is given."]}, "run_times": {"this_property": ["r²SCAN+U single point, 5 runs (spin-polarised): from 27 s to 3.6 min (both of those: 10 atoms, 60 k-points) on 4 vCPUs, summing to 6.0 min.", "r²SCAN+U single point (10 atoms, 200 k-points, spin-polarised): 45 s on 16 vCPUs (Intel Xeon).", "r²SCAN+U search for the lowest filling of the orbitals, 2 runs (10 atoms, 16 k-points, spin-polarised, light settings): 36 to 55 s each on 4 vCPUs.", "r²SCAN+U relaxation (10 atoms, 60 k-points, spin-polarised, 6 steps): 88 s on 16 vCPUs (Intel Xeon).", "r²SCAN+U single point with band energies (5 atoms, 405 k-points, bands at 159 k-points, spin-polarised): 30 s on 16 vCPUs (Intel Xeon).", "r²SCAN+U single point with band energies (5 atoms, 405 k-points, bands at 21 k-points, spin-polarised): 30 s on 4 vCPUs (AMD EPYC).", "r²SCAN+U finite-difference Γ-point phonons with their ground state (5 atoms, 243 k-points, spin-polarised): 3.7 min on 16 vCPUs (AMD EPYC).", "r²SCAN+U single point with Berry-phase polarisation, 11 runs (5 atoms, 9×9×9 k-mesh, spin-polarised): 44 s to 6.5 min each on 16 vCPUs, summing to 27 min.", "HSE06 single point (5 atoms, 72 k-points, spin-polarised): 4.1 min on 16 vCPUs (Intel Xeon).", "HSE06 DFPT permittivity and Born charges with their ground state (5 atoms, 72 k-points, spin-polarised): 2.1 h on 32 vCPUs (Intel Xeon).", "PBEsol+U single point, 10 runs (spin-polarised): from 9 s (10 atoms, 30 k-points, light settings) to 3.3 min (10 atoms, 200 k-points) on 4 vCPUs, summing to 11 min.", "PBEsol+U single point (10 atoms, 60 k-points, spin-polarised): 1.8 min on 16 vCPUs (Intel Xeon).", "PBEsol+U search for the lowest filling of the orbitals, 3 runs (10 atoms, 16 k-points, spin-polarised, light settings): 9 s to 2.0 min each on 4 vCPUs (Intel Xeon), summing to 2.4 min.", "PBEsol+U single point with band energies, 4 runs (5 atoms, 405 k-points, spin-polarised): from 50 s (bands at 158 k-points) to 72 s (bands at 50 k-points) on 4 vCPUs (Intel Xeon), summing to 4.0 min.", "PBEsol+U DFPT permittivity and Born charges with their ground state (5 atoms, 72 k-points, spin-polarised): 5.0 min on 4 vCPUs (Intel Xeon).", "PBEsol+U DFPT permittivity and Born charges with their ground state (5 atoms, 128 k-points, 1,280-point k-mesh for the field's response in a reduced basis, 2,160-point k-mesh for the sum of the electric susceptibility, spin-polarised): 2.4 min on 32 vCPUs (AMD EPYC).", "PBEsol+U relaxation (10 atoms, 60 k-points, spin-polarised, 7 steps): 34 s on 16 vCPUs (AMD EPYC).", "PBEsol+U DFPT Γ-point phonons, permittivity and Born charges with their ground state (5 atoms, 147 k-points, 384-point k-mesh for the field's response in a reduced basis, 1,320-point k-mesh for the sum of the electric susceptibility, spin-polarised): 4.0 min on 16 vCPUs (Intel Xeon).", "Together these used 82 vCPU-hours."]}}